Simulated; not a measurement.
{"material": "ZrO2 with Si on 3.12% of the cation sites and Sn on 3.12% of the cation sites, stress-free", "wanted": "its permittivity, stiffness and piezoelectric constants", "series": ["Fluorite oxides with 1 Si on cation sites and 1 Sn on cation sites, in a cell of 32 formula units, stress-free: the host changes", "ZrO2 with 1 Si on cation sites and 1 X on cation sites, in a cell of 32 formula units, stress-free: the element X changes", "ZrO2 with n Si on cation sites and n Sn on cation sites, in a cell of 32 formula units, stress-free: the number n changes"], "method": "Plane-wave PAW DFT in our DFT code, at 0 K, in a neutral periodic cell of 32 formula units, Zr30SiSnO64, with a smooth cutoff centred at 570 eV (510 in HSE06). Structures were searched with the learned potential PET-MAD, and relaxed on the forces of r²SCAN+rVV10. The cations are in one fixed quasi-random arrangement. The search for the tetragonal phase leans against forms in which Hf and Zr lose their eighth bond, so such a form can lie lower. The cell's edges are relaxed and its angles held, but for the monoclinic one. Values in r²SCAN, PBEsol, LDA and HSE06 are each relaxed again in that functional, on its own lattice. Gaps are between the last filled and the first empty level on four k-points that include Γ, after a search for lower electronic states. Optical permittivities and Born charges are by perturbation theory, on k-points that our DFT code refines. The ions' harmonic response, the stiffness and the Berry phases are by finite differences on the k-point (¼, ¼, ¼), and in HSE06 on those four points.", "definitions": "Permittivities are relative and at fixed strain, stiffnesses are at fixed field, and piezoelectric constants are the proper ones. All are those of one domain, with no part from moving walls, hopping defects or a change of phase. Axes 1, 2 and 3 are x, y and z, which lie along or near each cell's a, b and c. In the polar phase a is the long axis, and c points along the polarisation as counted from the fluorite structure. The tetragonal phase has a cell like the fluorite's, and its fourfold axis is that of its largest shift, which is usually a. d33f is along c, with the plane across it clamped. A mean is a third of the trace. The effective polar frequency is that at which one vibration with all the Born charges' strength would give the ions' part of the permittivity. The shifts are means along axis 3, for a field or a strain along it, and linearity is tested only there. Coordinations are Hoppe's effective ones.", "known_errors": ["Mean errors of r²SCAN+rVV10 against measurements at room temperature, with marks that were set beforehand: monoclinic and polar fluorites' static permittivity, 17% on 4 values (mark 25%); bulk yttria-stabilised zirconia's static permittivity, 21% on 4 values (mark 20%) and 44% on 1 change with doping, which misses; doped tetragonal and cubic films' static permittivity, 41% on 6 values (mark 25%), which misses; yttria-stabilised zirconia's optical permittivity, 9% on 1 value (mark 10%).", "For HfO2 and its alloys alone, the sizes were off by these amounts: static permittivity −31 to +145% (8 values).", "For ZrO2 and its alloys alone, the sizes were off by these amounts: static permittivity −11 to +27% (6 values); optical permittivity +9% (1 value).", "Laboratories differ by up to about half on these permittivities. Stiffnesses, piezoelectric constants, strained films and uncompensated vacancies weren't checked against measurements.", "Against denser k-meshes, in one or two doped cells, the semilocal permittivities, stiffnesses and e33 moved by 0.2% at most, and the shears' e by under 2%, but the one k-point splits tetragonal HfO2's two equal principal values by up to 6%.", "In 16 polar cells VASP, along our DFT code's patterns of shifts, differed on average by 2.9% in the ions' part of ε33, 3.7% in e33 and 0.6% in C33.", "In 3 doped hafnias, the standard deviation between two or three quasi-random arrangements was 0 to 2% in the monoclinic phase's mean static permittivity, 1 to 5% in the polar one's, 18 to 39% in the tetragonal one's and 7 to 43% in e33.", "In 5 doped zirconias, the standard deviation between two or three quasi-random arrangements was 0 to 1% in the monoclinic phase's mean static permittivity, 1 to 10% in the polar one's, 2 to 7% in the tetragonal one's and 3 to 32% in e33."], "phases": {"polar orthorhombic (Pca2₁)": {"mean_static_permittivity": {"r²SCAN+rVV10": 26.3, "r²SCAN": 27.0, "PBEsol": 28.1, "LDA": 25.8, "HSE06": 25.9}, "static_permittivity_11_22_33": {"r²SCAN+rVV10": [20.6, 28.2, 30.2], "r²SCAN": [20.7, 29.0, 31.4], "PBEsol": [22.6, 31.1, 30.4], "LDA": [21.1, 27.8, 28.4], "HSE06": [20.0, 27.8, 29.9]}, "mean_optical_permittivity": {"r²SCAN+rVV10": 4.98, "r²SCAN": 4.95, "PBEsol": 5.44, "LDA": 5.43, "HSE06": 4.61}, "e33_C_per_m2": {"r²SCAN+rVV10": -2.15, "r²SCAN": -1.94, "PBEsol": -1.93, "LDA": -2.09, "HSE06": -1.85}, "e31_C_per_m2": {"r²SCAN+rVV10": -2.48, "r²SCAN": -2.58, "PBEsol": -2.29, "LDA": -1.89, "HSE06": -2.63}, "e32_C_per_m2": {"r²SCAN+rVV10": -2.29, "r²SCAN": -2.16, "PBEsol": -2.07, "LDA": -2.04, "HSE06": -2.0}, "e15_C_per_m2": {"r²SCAN+rVV10": -0.42, "r²SCAN": -0.44, "PBEsol": -0.41, "LDA": -0.3, "HSE06": -0.48}, "e24_C_per_m2": {"r²SCAN+rVV10": 0.92, "r²SCAN": 0.85, "PBEsol": 1.12, "LDA": 0.92, "HSE06": 0.73}, "d33_pm_per_V": {"r²SCAN+rVV10": -3.6, "r²SCAN": -2.9, "PBEsol": -3.1, "LDA": -3.7, "HSE06": -2.7}, "d31_pm_per_V": {"r²SCAN+rVV10": -6.3, "r²SCAN": -7.5, "PBEsol": -5.9, "LDA": -3.2, "HSE06": -8.4}, "d32_pm_per_V": {"r²SCAN+rVV10": -3.5, "r²SCAN": -2.8, "PBEsol": -3.3, "LDA": -3.1, "HSE06": -2.1}, "d15_pm_per_V": {"r²SCAN+rVV10": -6.8, "r²SCAN": -8.2, "PBEsol": -6.6, "LDA": -4.1, "HSE06": -9.5}, "d24_pm_per_V": {"r²SCAN+rVV10": 12.0, "r²SCAN": 10.8, "PBEsol": 16.9, "LDA": 11.6, "HSE06": 8.9}, "d33f_pm_per_V": {"r²SCAN+rVV10": -6.02, "r²SCAN": -5.38, "PBEsol": -5.47, "LDA": -5.65, "HSE06": -4.96}, "C11_C22_C33_GPa": {"r²SCAN+rVV10": [304, 361, 366], "r²SCAN": [283, 367, 370], "PBEsol": [299, 347, 355], "LDA": [346, 375, 370], "HSE06": [274, 381, 381]}, "C23_C13_C12_GPa": {"r²SCAN+rVV10": [118, 85, 111], "r²SCAN": [124, 80, 108], "PBEsol": [118, 89, 111], "LDA": [131, 111, 137], "HSE06": [128, 74, 106]}, "C44_C55_C66_GPa": {"r²SCAN+rVV10": [78, 65, 106], "r²SCAN": [78, 56, 100], "PBEsol": [71, 64, 96], "LDA": [80, 75, 113], "HSE06": [81, 52, 100]}, "Hill_bulk_and_shear_moduli_GPa": {"r²SCAN+rVV10": [182, 94], "r²SCAN": [179, 90], "PBEsol": [179, 89], "LDA": [204, 99], "HSE06": [179, 90]}, "gap_eV": {"r²SCAN+rVV10": 4.27, "r²SCAN": 4.31, "PBEsol": 3.59, "LDA": 3.59, "HSE06": 5.5}, "lattice_constants_A": {"r²SCAN+rVV10": [5.293, 5.048, 5.071], "r²SCAN": [5.315, 5.059, 5.085], "PBEsol": [5.275, 5.035, 5.059], "LDA": [5.224, 5.001, 5.02], "HSE06": [5.302, 5.043, 5.072]}, "what_explains_them_in_r²SCAN+rVV10": {"volume_per_cation_site_A3": 33.87, "density_g_per_cm3": 5.986, "by_element": {"Si": {"coordination": 4.9, "bond_A": 1.783, "bader_charge_e": 3.29, "mean_born_charge_e": 4.38, "shift_against_O_pm_per_MV_per_cm": 0.18, "shift_against_O_pm_per_percent_of_strain": 0.87}, "Zr": {"coordination": 6.5, "bond_A": 2.137, "bader_charge_e": 2.69, "mean_born_charge_e": 5.35, "shift_against_O_pm_per_MV_per_cm": 1.08, "shift_against_O_pm_per_percent_of_strain": -1.49}, "Sn": {"coordination": 6.1, "bond_A": 2.085, "bader_charge_e": 2.6, "mean_born_charge_e": 4.55, "shift_against_O_pm_per_MV_per_cm": 1.34, "shift_against_O_pm_per_percent_of_strain": -2.26}, "O": {"coordination": 3.2, "bond_A": 2.114, "bader_charge_e": -1.35, "mean_born_charge_e": -2.65}}, "largest_shear_stress_that_the_held_shape_leaves_GPa": 1.0, "anions'_mean_polar_shift_A": 0.245, "effective_polar_frequency_per_cm": 295, "ions'_part_of_the_permittivity_33": {"linear": 25.2, "between fields of ±1 MV/cm": 25.3}, "with_the_ions_clamped": {"e33_C_per_m2": 0.6, "C33_GPa": 433}, "ions'_part_of_e33_C_per_m2": {"linear": -2.75, "between strains of ±0.5%": -2.75}}}, "tetragonal (P4₂/nmc)": {"mean_static_permittivity": {"r²SCAN+rVV10": 44.4, "r²SCAN": 51.0, "PBEsol": 46.6, "LDA": 36.4, "HSE06": 49.9}, "static_permittivity's_principal_values": {"r²SCAN+rVV10": [19.2, 55.7, 58.2], "r²SCAN": [18.8, 64.6, 69.7], "PBEsol": [21.0, 58.4, 60.6], "LDA": [23.2, 42.0, 44.1], "HSE06": [19.1, 62.3, 68.3]}, "mean_optical_permittivity": {"r²SCAN+rVV10": 5.02, "r²SCAN": 4.99, "PBEsol": 5.5, "LDA": 5.52, "HSE06": 4.66}, "Hill_bulk_and_shear_moduli_GPa": {"r²SCAN+rVV10": [177, 48]}, "gap_eV": {"r²SCAN+rVV10": 4.5, "r²SCAN": 4.53, "PBEsol": 3.85, "LDA": 3.82, "HSE06": 5.71}, "lattice_constants_A": {"r²SCAN+rVV10": [5.21, 5.075, 5.074], "r²SCAN": [5.24, 5.086, 5.084], "PBEsol": [5.182, 5.063, 5.065], "LDA": [5.101, 5.025, 5.035], "HSE06": [5.221, 5.07, 5.067]}, "share_of_Hf_and_Zr_with_eight_bonds_of_those_that_vacancies_allow": {"r²SCAN+rVV10": 1.0, "r²SCAN": 0.97, "PBEsol": 1.0, "LDA": 1.0, "HSE06": 0.97}, "what_explains_them_in_r²SCAN+rVV10": {"volume_per_cation_site_A3": 33.54, "density_g_per_cm3": 6.045, "by_element": {"Si": {"coordination": 4.0, "bond_A": 1.675, "bader_charge_e": 3.3, "mean_born_charge_e": 3.81, "shift_against_O_pm_per_MV_per_cm": 0.04}, "Zr": {"coordination": 6.5, "bond_A": 2.145, "bader_charge_e": 2.7, "mean_born_charge_e": 5.42, "shift_against_O_pm_per_MV_per_cm": 2.22}, "Sn": {"coordination": 5.7, "bond_A": 2.068, "bader_charge_e": 2.59, "mean_born_charge_e": 4.43, "shift_against_O_pm_per_MV_per_cm": 2.02}, "O": {"coordination": 3.1, "bond_A": 2.113, "bader_charge_e": -1.36, "mean_born_charge_e": -2.67}}, "largest_shear_stress_that_the_held_shape_leaves_GPa": 0.6, "anions'_mean_tetragonal_shift_along_a_b_c_A": [0.29, 0.03, 0.07], "effective_polar_frequency_per_cm": 218, "ions'_part_of_the_permittivity_33": {"linear": 53.0, "between fields of ±1 MV/cm": 52.9}}}, "monoclinic (P2₁/c)": {"mean_static_permittivity": {"r²SCAN+rVV10": 19.1, "r²SCAN": 19.5, "PBEsol": 20.0, "LDA": 18.9, "HSE06": 18.8}, "static_permittivity's_principal_values": {"r²SCAN+rVV10": [15.9, 19.6, 21.7], "r²SCAN": [16.3, 20.0, 22.1], "PBEsol": [16.7, 20.5, 22.7], "LDA": [15.8, 19.4, 21.4], "HSE06": [16.0, 19.2, 21.2]}, "mean_optical_permittivity": {"r²SCAN+rVV10": 4.79, "r²SCAN": 4.77, "PBEsol": 5.22, "LDA": 5.21, "HSE06": 4.45}, "Hill_bulk_and_shear_moduli_GPa": {"r²SCAN+rVV10": [206, 85]}, "gap_eV": {"r²SCAN+rVV10": 4.09, "r²SCAN": 4.13, "PBEsol": 3.47, "LDA": 3.46, "HSE06": 5.27}, "lattice_constants_A": {"r²SCAN+rVV10": [5.351, 5.155, 5.172], "r²SCAN": [5.371, 5.171, 5.176], "PBEsol": [5.331, 5.144, 5.171], "LDA": [5.28, 5.102, 5.141], "HSE06": [5.354, 5.163, 5.156]}, "what_explains_them_in_r²SCAN+rVV10": {"angles_deg": [90.0, 90.0, 99.6], "volume_per_cation_site_A3": 35.17, "density_g_per_cm3": 5.765, "by_element": {"Si": {"coordination": 4.0, "bond_A": 1.669, "bader_charge_e": 3.29, "mean_born_charge_e": 3.89, "shift_against_O_pm_per_MV_per_cm": 0.22}, "Zr": {"coordination": 6.6, "bond_A": 2.136, "bader_charge_e": 2.68, "mean_born_charge_e": 5.28, "shift_against_O_pm_per_MV_per_cm": 0.57}, "Sn": {"coordination": 6.0, "bond_A": 2.086, "bader_charge_e": 2.6, "mean_born_charge_e": 4.54, "shift_against_O_pm_per_MV_per_cm": 0.66}, "O": {"coordination": 3.2, "bond_A": 2.108, "bader_charge_e": -1.35, "mean_born_charge_e": -2.61}}, "largest_shear_stress_that_the_held_shape_leaves_GPa": 1.2, "effective_polar_frequency_per_cm": 352, "ions'_part_of_the_permittivity_33": {"linear": 14.9, "between fields of ±1 MV/cm": 14.9}}}}, "changes": {"from": "ZrO2, stress-free", "the polar phase's mean static permittivity": {"r²SCAN+rVV10": 1.3, "r²SCAN": 1.2, "PBEsol": 1.7, "LDA": 1.3, "HSE06": 1.1, "methods_agree_on_the_sign": "yes"}, "the polar phase's e33, in C/m²": {"r²SCAN+rVV10": -0.49, "r²SCAN": -0.46, "PBEsol": -0.37, "LDA": -0.31, "HSE06": -0.44, "methods_agree_on_the_sign": "yes"}, "the polar phase's d33 with its plane clamped, in pm/V": {"r²SCAN+rVV10": -1.59, "r²SCAN": -1.48, "PBEsol": -1.18, "LDA": -0.89, "HSE06": -1.4, "methods_agree_on_the_sign": "yes"}, "the tetragonal phase's mean static permittivity": {"r²SCAN+rVV10": -4.3, "r²SCAN": -5.8, "PBEsol": -4.9, "LDA": -3.8, "HSE06": -2.4, "methods_agree_on_the_sign": "yes"}, "the monoclinic phase's mean static permittivity": {"r²SCAN+rVV10": -0.7, "r²SCAN": -0.6, "PBEsol": -0.6, "LDA": -0.6, "HSE06": -0.4, "methods_agree_on_the_sign": "yes"}}, "r²SCAN+rVV10_structure_of_the_polar_phase": {"cell_A": [[10.585, 0.0, 0.0], [0.0, 10.095, 0.0], [0.0, 0.0, 10.143]], "fractional_positions": {"Si": "0.9724 0.0120 0.9936", "Zr": "0.9843 0.9906 0.5025; 0.0103 0.7686 0.7640; 0.0205 0.7629 0.2454; 0.9833 0.4903 0.0007; 0.9920 0.4984 0.4954; 0.0115 0.2544 0.7492; 0.0150 0.2524 0.2490; 0.7605 0.9897 0.7526; 0.7727 0.9946 0.2398; 0.7321 0.7461 0.9897; 0.7348 0.7615 0.4963; 0.7683 0.4908 0.2541; 0.7323 0.2601 0.9993; 0.7387 0.2580 0.5013; 0.4900 0.9912 0.9990; 0.4869 0.9903 0.5010; 0.5081 0.7524 0.7466; 0.5190 0.7549 0.2505; 0.4817 0.4868 0.0034; 0.4844 0.4924 0.5013; 0.5125 0.2583 0.7506; 0.5186 0.2580 0.2543; 0.2641 0.9954 0.7537; 0.2718 0.9905 0.2534; 0.2378 0.7556 0.0035; 0.2314 0.7590 0.5067; 0.2592 0.4936 0.7524; 0.2634 0.4889 0.2522; 0.2334 0.2493 0.9993; 0.2354 0.2569 0.5010", "Sn": "0.7736 0.4957 0.7383", "O": "0.8531 0.8556 0.8724; 0.8835 0.8563 0.6230; 0.8647 0.8553 0.3648; 0.9260 0.8920 0.1124; 0.9252 0.5971 0.8271; 0.8176 0.5928 0.5646; 0.9347 0.5920 0.3205; 0.8210 0.5962 0.0797; 0.8556 0.3601 0.8696; 0.8901 0.3624 0.6220; 0.8678 0.3549 0.3733; 0.8861 0.3535 0.1216; 0.9348 0.0880 0.8415; 0.8230 0.0978 0.5859; 0.9321 0.0932 0.3300; 0.8270 0.0914 0.0600; 0.6066 0.8835 0.8707; 0.6345 0.8945 0.6231; 0.6162 0.8946 0.3714; 0.6535 0.8828 0.1200; 0.6744 0.6462 0.8176; 0.5664 0.6611 0.5685; 0.6827 0.6556 0.3234; 0.5669 0.6530 0.0713; 0.6027 0.3821 0.8822; 0.6395 0.3946 0.6320; 0.6166 0.3918 0.3803; 0.6368 0.3924 0.1289; 0.6778 0.1521 0.8269; 0.5698 0.1605 0.5712; 0.6892 0.1579 0.3223; 0.5752 0.1506 0.0819; 0.3566 0.8595 0.8756; 0.3830 0.8585 0.6266; 0.3665 0.8530 0.3774; 0.4032 0.8594 0.1241; 0.4243 0.5926 0.8280; 0.3194 0.5944 0.5784; 0.4323 0.5883 0.3222; 0.3159 0.5888 0.0782; 0.3551 0.3574 0.8766; 0.3856 0.3589 0.6269; 0.3649 0.3564 0.3774; 0.3866 0.3508 0.1270; 0.4305 0.0936 0.8262; 0.3192 0.0916 0.5751; 0.4362 0.0922 0.3266; 0.3204 0.0884 0.0729; 0.0901 0.9069 0.9077; 0.1317 0.8947 0.6395; 0.1152 0.8929 0.3851; 0.1666 0.8638 0.1491; 0.1750 0.6645 0.8260; 0.0669 0.6598 0.5828; 0.1789 0.6497 0.3363; 0.0694 0.6499 0.0761; 0.1063 0.3919 0.8724; 0.1371 0.3919 0.6233; 0.1146 0.3878 0.3727; 0.1353 0.3799 0.1227; 0.1812 0.1621 0.8184; 0.0684 0.1562 0.5745; 0.1830 0.1562 0.3216; 0.0637 0.1297 0.0675"}}, "run_times": ["one phase's search with PET-MAD, and its r²SCAN+rVV10 relaxations in our DFT code, 6 runs (96 atoms): 193 to 702 s each on 8 vCPUs (Intel Xeon).", "r²SCAN+rVV10 relaxations and responses to fields and strains, for 3 phases, in our DFT code (96 atoms): 4,593 s on 16 vCPUs (AMD EPYC).", "the phases relaxed again in r²SCAN, in our DFT code, with steps from PET-MAD (96 atoms): 165 s on 8 vCPUs (Intel Xeon).", "r²SCAN relaxations and responses to fields and strains, for 3 phases, in our DFT code (96 atoms): 1,177 s on 16 vCPUs (AMD EPYC).", "the phases relaxed again in PBEsol, in our DFT code, with steps from PET-MAD (96 atoms): 138 s on 8 vCPUs (AMD EPYC).", "PBEsol relaxations and responses to fields and strains, for 3 phases, in our DFT code (96 atoms): 2,437 s on 16 vCPUs (Intel Xeon).", "the phases relaxed again in LDA, in our DFT code, with steps from PET-MAD (96 atoms): 251 s on 8 vCPUs (Intel Xeon).", "LDA relaxations and responses to fields and strains, for 3 phases, in our DFT code (96 atoms): 1,078 s on 16 vCPUs (Intel Xeon 6975P-C).", "HSE06 relaxations and responses to fields and strains, for 3 phases, in our DFT code (96 atoms): 359 s on one H100."]}